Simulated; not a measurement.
{"material": "amorphous As₇Sb₇Te₈₆", "nominal_atomic_percent": {"As": 7.0, "Sb": 7.0, "Te": 86.0}, "how_its_cells_were_made": "A learned potential (a NEP) cooled 6 melts of about 100 atoms (starting temperature 1200 K) at 0.7 to 2.1 K/ps, under 0.3 GPa, and another, PET-MAD, annealed them. VASP, in r²SCAN+rVV10 without spin, then relaxed each glass's atoms and volume at 0 K. The melts were cooled under a load, which was chosen to bring six trial glasses near their measured densities. So fast a quench leaves more disorder than a real glass has, and the composition may really crystallise or unmix.", "cell": "Number 1 of 6. One cell's values scatter about the glass's.", "atoms_in_the_cell": {"As": 7, "Sb": 7, "Te": 86}, "structure": {"method": "A learned potential's quench, last relaxed in r²SCAN+rVV10 by our DFT code.", "cubic_cell_side_angstrom": 15.215, "positions_angstrom": {"As": [[1.53, 11.24, 5.09], [12.24, 3.18, 4.15], [10.61, 2.17, 11.27], [6.49, 13.17, 9.45], [5.75, 1.79, 10.52], [9.54, 1.83, 2.47], [3.19, 2.23, 13.53]], "Sb": [[3.75, 5.88, 12.68], [3.98, 14.81, 4.53], [13.3, 14.87, 12.6], [8.29, 4.96, 9.09], [1.71, 3.29, 2.16], [11.21, 9.52, 4.55], [8.56, 8.47, 7.11]], "Te": [[12.1, 12.58, 3.65], [11.67, 0.86, 5.21], [13.82, 0.93, 8.54], [6.96, 12.5, 6.87], [9.09, 2.02, 6.41], [6.13, 9.83, 8.36], [8.37, 9.96, 1.0], [14.05, 14.89, 3.9], [8.8, 8.99, 13.52], [3.5, 11.68, 1.65], [13.04, 12.44, 14.57], [12.26, 4.48, 0.54], [5.93, 0.09, 6.58], [7.9, 0.08, 9.87], [0.25, 2.94, 14.03], [14.74, 14.66, 15.06], [14.06, 8.36, 10.64], [4.02, 5.08, 7.57], [14.72, 8.75, 0.83], [14.65, 11.92, 6.51], [7.01, 6.13, 6.41], [11.11, 10.28, 12.79], [9.49, 7.49, 9.69], [0.2, 5.54, 9.32], [1.28, 12.78, 2.96], [8.46, 13.97, 14.18], [7.42, 5.33, 0.73], [2.47, 7.28, 9.42], [3.87, 4.1, 3.75], [4.25, 8.91, 5.12], [10.41, 13.28, 1.5], [14.67, 7.38, 6.63], [2.01, 0.01, 11.65], [5.75, 7.2, 9.68], [1.0, 14.17, 7.61], [5.34, 1.53, 2.62], [6.45, 7.64, 3.86], [6.49, 6.61, 12.33], [13.25, 2.24, 1.89], [10.85, 10.79, 7.18], [13.07, 11.87, 9.89], [12.25, 7.62, 8.22], [4.01, 10.6, 11.64], [5.7, 1.0, 13.2], [9.25, 6.18, 2.69], [10.53, 5.98, 12.67], [12.25, 4.26, 11.14], [3.35, 3.57, 11.13], [5.43, 12.59, 3.59], [3.05, 0.88, 1.14], [10.86, 6.9, 5.7], [14.84, 11.83, 12.17], [11.91, 14.38, 9.5], [5.79, 2.92, 7.62], [2.68, 8.88, 13.45], [9.64, 12.81, 5.59], [8.27, 14.71, 2.65], [3.72, 0.32, 9.49], [9.74, 12.86, 11.94], [6.0, 8.56, 0.94], [1.28, 6.71, 0.2], [1.96, 11.7, 10.13], [4.15, 4.34, 15.01], [10.94, 8.14, 1.59], [0.38, 5.49, 13.05], [8.46, 3.68, 11.79], [8.03, 9.97, 4.3], [14.88, 1.86, 11.11], [1.64, 5.97, 4.16], [11.21, 1.31, 13.69], [2.59, 8.32, 3.03], [3.19, 12.69, 6.62], [4.72, 13.6, 12.66], [8.53, 2.8, 0.2], [10.64, 3.69, 8.08], [13.23, 6.46, 2.22], [7.9, 11.2, 10.52], [12.76, 7.73, 13.07], [1.62, 3.57, 7.86], [0.99, 9.52, 8.32], [14.4, 3.67, 5.64], [7.98, 3.22, 4.11], [14.15, 9.37, 4.66], [0.89, 1.74, 4.57], [1.27, 10.86, 14.79], [6.37, 12.26, 14.58]]}}, "density": {"method": "The volume that VASP's r²SCAN+rVV10 gave after the learned potential's quench.", "known_error": "It was about 4% under the measured density in 32 chalcogenide glasses and films.", "g_per_cm3": 5.82}, "thermal_conductivity": {"method": "Calculated by the harmonic theory of Allen and Feldman, in r²SCAN+rVV10 without spin, by our plane-wave PAW DFT code. That relaxed the cell's atoms again at its volume, to 0.003 eV/Å, and found its force constants by perturbation theory, at 300 eV and Γ. They were interpolated to 4×4×4 wavevectors. The long-ranged forces of the Born charges are left out in this cell, where the filled and empty levels at that k-point, which may be a defect's, lie within 0.5 eV, and the levels there are smeared by 0.05 eV. A mode's diffusivity sums its couplings to the others by the heat flux, and we gave that sum's delta function a Gaussian's standard deviation of 0.26 meV, which is four spacings of the lower half of the modes. The modes have Bose–Einstein statistics, and the structure is frozen at every temperature. Anharmonicity, the long free paths of sound waves, any electrons' heat and a film's interfaces are left out.", "known_error": "It usually reads low, and it failed its check on changes. For about 35 chalcogenide glasses and films at room temperature, it gave a median of about 0.75 of the measured value, and 0.6 to 1.15 for eight in ten. Most bulk selenides read about 0.7, as did Ge₂Sb₂Te₅, the best-measured film, while one laboratory's films and two Te-rich glasses mostly read high. It followed the changes among bulk Ge–Ga–Se glasses, but among like tellurides it did worse than assuming none. Other temperatures are unchecked, and many such glasses soften or crystallise below 600 K.", "at_300_k_w_per_m_k": 0.145, "along_x_y_and_z_at_300_k_w_per_m_k": [0.152, 0.147, 0.136], "by_temperature_w_per_m_k": {"100 K": 0.137, "150 K": 0.142, "200 K": 0.143, "250 K": 0.144, "300 K": 0.145, "400 K": 0.145, "500 K": 0.145, "600 K": 0.146}}, "notes_on_the_results": {"remarks": ["2 of the 6 melts showed Bragg peaks at first, and ended amorphous only when cooled again, faster."]}, "run_times": ["r²SCAN+rVV10 relaxation, perturbation theory and Allen–Feldman sums in our DFT code (100 atoms): 3,695 s on 16 vCPUs (AMD EPYC)."]}